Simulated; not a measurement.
{"material": "amorphous Al₆₈Si₃₂ oxide", "family": "silicate glasses and oxynitrides", "design": {"base": "Al", "second": "Si", "second_percent": 32, "third": null, "third_percent": 0, "fourth": null, "fourth_percent": 0, "nitrogen": 0}, "nominal_atomic_percent": {"Al": 25.56, "O": 62.41, "Si": 12.03}, "method": "One cell of this glass, which learned potentials quenched from the melt and DFT then relaxed. One cell's values scatter about the glass's. Springs kept the hot anions from pairing. So fast a quench leaves more disorder than a real glass has, and the composition may really crystallise or unmix. VASP then calculated the cells in r²SCAN+rVV10 at one k-point, without spin. A cell counts as relaxed if no force is over 0.15 eV/Å. A learned potential proposes how the ions follow a strain or a field, and directions in which it slides are pinned. That can leave one cell's modulus a fifth too high. The moduli are Voigt's averages, an upper bound. Neighbours are counted within 1.32 times the cation's usual distance to its three nearest anions, and their means are over the cations. The mean bond length averages each kind of bond's median. The formation energy is from the elements' crystals and molecules, whose runs had their own cutoff and k-meshes, with no correction. The electrons' responses are plain r²SCAN's. The spectrum is of independent electrons on a finer mesh, with the empty bands raised by HSE06's shift. Tauc's line is fitted where α is 30,000 to 200,000 per cm, and no gap is given where it ends well below the cells' lowest transitions. The index is at 633 nm, from ε∞ in a finite field, with that spectrum's dispersion.", "check_against_measurements": {"summary": "Against measurements on dense films and bulk glasses of oxides and oxynitrides, this method's mean error, and its root-mean-square error in a change, were: density 1% low and 5% (45 cases); Young's modulus 18% low and 21% (29 cases); index 1% high and 3% (34 cases); dielectric constant κ 3% low and 37% (76 cases); Tauc gap 13% low and 23% (31 cases, and 1 with no value). Over amorphous materials of all sorts, they were 1% high and 2% for 50 bond lengths, and 1% high and 13% for 53 coordination numbers. No formation energy or thermal conductivity was compared.", "properties": {"density": {"bar": "met", "least_change_taken_as_resolved": "12%"}, "Young's modulus": {"bar": "missed, with an error in a change of 21% (23% among films), against a bar of 11% and 64% for predicting no change", "least_change_taken_as_resolved": "26%"}, "refractive index": {"bar": "missed, with an error in a change of 4.1% among films, against a bar of 3.5% and 19% for predicting no change", "least_change_taken_as_resolved": "7%"}, "dielectric constant κ": {"bar": "missed, with an error in a change of 37% (45% among films), against a bar of 15% and 90% for predicting no change", "least_change_taken_as_resolved": "57%"}, "Tauc gap": {"bar": "missed, with an error in a change of 23%, against a bar of 9% and 39% for predicting no change", "least_change_taken_as_resolved": "26%"}, "mean bond length": {"bar": "missed, with an error in a change of 2.7% among films, against a bar of 2% and 22% for predicting no change", "least_change_taken_as_resolved": "4%"}, "mean coordination number": {"bar": "missed, with an error in a change of 13% (15% among films), against a bar of 10% and 69% for predicting no change", "least_change_taken_as_resolved": "17%"}}}, "atoms_in_the_cell": {"Al": 26, "O": 63, "Si": 12}, "density_g_per_cm3": 2.836, "youngs_modulus_gpa": 120.74, "mean_coordination": 4.289, "mean_bond_length_angstrom": 1.748, "formation_energy_ev_per_atom": -3.098, "bulk_modulus_gpa": 81.664, "shear_modulus_gpa": 48.158, "failures": [], "structure_from_the_learned_potential": {"cubic_cell_side_angstrom": 10.634, "positions_angstrom": {"Al": [[4.573, 8.678, 5.128], [3.576, 2.027, 9.269], [7.615, 4.256, 4.612], [3.25, 9.437, 9.981], [3.388, 0.995, 1.605], [6.521, 6.798, 5.48], [9.553, 2.774, 2.571], [10.293, 8.596, 3.324], [6.834, 9.57, 6.883], [3.763, 10.614, 7.178], [9.434, 8.059, 6.367], [7.41, 1.802, 5.767], [3.5, 6.139, 1.548], [3.75, 5.962, 6.944], [2.401, 9.174, 2.58], [6.793, 1.144, 9.448], [0.923, 8.029, 0.587], [7.781, 0.196, 1.664], [4.275, 3.623, 1.305], [0.395, 9.33, 8.538], [0.815, 5.51, 5.636], [8.566, 7.622, 1.473], [2.801, 4.524, 4.22], [7.603, 9.544, 4.149], [6.312, 9.256, 9.962], [10.288, 5.3, 2.911]], "O": [[6.889, 2.587, 4.15], [5.86, 4.274, 1.732], [10.44, 0.026, 9.415], [5.004, 6.753, 2.112], [3.166, 0.212, 8.859], [3.662, 5.045, 0.101], [2.749, 6.138, 8.395], [5.284, 1.896, 9.338], [1.194, 8.703, 4.243], [0.187, 2.507, 10.1], [1.061, 5.192, 3.884], [0.612, 9.188, 1.893], [8.159, 6.277, 8.902], [7.538, 6.29, 1.519], [3.255, 2.3, 0.458], [4.815, 4.756, 7.553], [9.581, 8.3, 8.326], [6.7, 5.689, 3.92], [7.602, 7.957, 6.616], [6.885, 10.17, 8.517], [3.711, 9.032, 3.694], [9.92, 7.423, 0.13], [1.106, 5.062, 10.162], [0.021, 3.978, 1.681], [2.578, 5.655, 5.67], [0.583, 3.863, 6.12], [7.042, 5.052, 6.192], [3.53, 1.678, 6.803], [7.58, 0.07, 5.69], [2.436, 2.634, 4.49], [9.196, 8.893, 4.701], [2.855, 9.309, 6.333], [2.297, 7.401, 1.498], [8.436, 9.238, 2.327], [4.769, 1.216, 4.671], [2.708, 3.451, 8.794], [10.292, 1.809, 7.557], [4.749, 8.652, 9.726], [6.254, 2.546, 6.794], [10.615, 1.933, 3.61], [6.714, 0.233, 3.144], [0.348, 9.199, 6.75], [7.728, 8.31, 10.437], [8.383, 1.776, 9.327], [1.605, 8.667, 9.685], [4.356, 3.86, 5.024], [1.283, 0.481, 5.31], [10.169, 6.578, 5.95], [5.161, 9.79, 6.5], [6.975, 4.056, 8.754], [3.275, 4.613, 2.514], [4.843, 1.91, 2.223], [3.21, 9.991, 1.024], [9.852, 6.989, 2.657], [9.102, 4.473, 10.456], [6.691, 0.067, 0.316], [8.719, 2.967, 5.779], [6.328, 8.396, 4.501], [2.212, 0.632, 2.869], [8.96, 4.248, 3.454], [9.492, 4.263, 7.947], [4.822, 7.086, 6.021], [8.625, 1.656, 1.708]], "Si": [[6.207, 4.083, 7.321], [6.247, 5.744, 2.28], [2.614, 4.91, 9.428], [5.798, 1.555, 3.476], [3.877, 2.387, 5.41], [0.004, 3.996, 0.04], [1.446, 9.545, 5.597], [9.946, 1.514, 9.133], [8.398, 4.691, 9.03], [8.835, 7.552, 9.518], [9.977, 3.214, 6.82], [1.403, 1.438, 4.027]]}}, "structure_relaxed_by_dft": {"cubic_cell_side_angstrom": 10.621, "positions_angstrom": {"Al": [[4.573, 8.673, 5.123], [3.56, 2.02, 9.252], [7.608, 4.251, 4.615], [3.24, 9.418, 9.967], [3.378, 0.991, 1.6], [6.519, 6.795, 5.472], [9.537, 2.775, 2.571], [10.284, 8.588, 3.32], [6.832, 9.563, 6.876], [3.758, 10.595, 7.173], [9.426, 8.054, 6.357], [7.415, 1.802, 5.762], [3.481, 6.12, 1.546], [3.749, 5.962, 6.931], [2.402, 9.162, 2.578], [6.781, 1.144, 9.44], [0.916, 8.021, 0.592], [7.766, 0.198, 1.659], [4.272, 3.61, 1.293], [0.4, 9.311, 8.525], [0.826, 5.51, 5.625], [8.551, 7.621, 1.468], [2.8, 4.517, 4.211], [7.599, 9.535, 4.141], [6.299, 9.244, 9.951], [10.275, 5.301, 2.91]], "O": [[6.885, 2.588, 4.148], [5.855, 4.259, 1.735], [10.433, 0.015, 9.412], [4.978, 6.734, 2.126], [3.148, 0.208, 8.85], [3.659, 5.041, 0.09], [2.734, 6.136, 8.372], [5.269, 1.888, 9.316], [1.201, 8.672, 4.233], [0.188, 2.5, 10.094], [1.062, 5.178, 3.875], [0.611, 9.184, 1.894], [8.145, 6.274, 8.886], [7.516, 6.295, 1.519], [3.249, 2.297, 0.45], [4.803, 4.756, 7.555], [9.563, 8.3, 8.31], [6.694, 5.683, 3.922], [7.598, 7.952, 6.608], [6.883, 10.16, 8.512], [3.71, 9.044, 3.696], [9.906, 7.416, 0.13], [1.104, 5.057, 10.149], [0.019, 3.975, 1.685], [2.587, 5.66, 5.651], [0.605, 3.865, 6.127], [7.034, 5.053, 6.192], [3.528, 1.672, 6.8], [7.576, 0.071, 5.681], [2.435, 2.633, 4.489], [9.193, 8.891, 4.696], [2.862, 9.282, 6.327], [2.286, 7.388, 1.503], [8.427, 9.234, 2.323], [4.764, 1.217, 4.665], [2.695, 3.443, 8.772], [10.287, 1.799, 7.547], [4.738, 8.637, 9.699], [6.253, 2.548, 6.78], [10.596, 1.939, 3.617], [6.712, 0.234, 3.141], [0.353, 9.177, 6.741], [7.715, 8.304, 10.428], [8.372, 1.765, 9.313], [1.603, 8.65, 9.679], [4.359, 3.861, 5.015], [1.284, 0.468, 5.299], [10.162, 6.571, 5.937], [5.162, 9.786, 6.49], [6.963, 4.051, 8.755], [3.266, 4.591, 2.501], [4.833, 1.906, 2.216], [3.206, 9.973, 1.021], [9.837, 6.985, 2.653], [9.088, 4.47, 10.453], [6.667, 0.069, 0.318], [8.718, 2.974, 5.773], [6.323, 8.386, 4.491], [2.204, 0.635, 2.861], [8.949, 4.25, 3.453], [9.487, 4.256, 7.946], [4.823, 7.084, 6.021], [8.614, 1.657, 1.704]], "Si": [[6.197, 4.083, 7.319], [6.234, 5.736, 2.283], [2.607, 4.905, 9.407], [5.792, 1.556, 3.47], [3.876, 2.388, 5.409], [0.005, 3.991, 0.044], [1.453, 9.519, 5.586], [9.94, 1.504, 9.126], [8.388, 4.69, 9.024], [8.821, 7.55, 9.503], [9.98, 3.212, 6.816], [1.399, 1.438, 4.025]]}}, "run_times": ["melt and quench on the learned potential PET-MAD-S 1.6, 3 runs (101 atoms): 3,037 to 3,543 s each on 4 vCPUs (Intel Xeon).", "r²SCAN+rVV10 relaxation in VASP, 6 runs (96 to 101 atoms): 152 to 257 s each on 16 vCPUs (AMD EPYC, Intel Xeon).", "r²SCAN response to a field in VASP, 4 runs (96 to 101 atoms): 457 to 844 s each on 16 vCPUs (AMD EPYC, Intel Xeon).", "r²SCAN+rVV10 force constants in VASP, 4 runs (96 to 101 atoms): 263 to 536 s each on 16 vCPUs (AMD EPYC).", "r²SCAN+rVV10 elastic constants in VASP, 6 runs (96 to 101 atoms): 475 to 1,130 s each on 16 vCPUs (AMD EPYC).", "HSE06 levels in VASP, 4 runs (96 to 101 atoms): 110 to 150 s each on 16 vCPUs (AMD EPYC).", "r²SCAN optical spectrum in VASP, 4 runs (96 to 101 atoms): 323 to 640 s each on 16 vCPUs (AMD EPYC, Intel Xeon).", "r²SCAN response to a field in VASP (again, by damped steps, as the Born charges had missed their sum rule) (101 atoms): 939 s on 16 vCPUs (Intel Xeon).", "melt and quench on the learned potential PET-MAD-S 1.6 (with VASP's single points, to correct its pressure), 3 runs (96 to 101 atoms): 6,021 to 6,425 s each on 4 vCPUs (AMD EPYC)."]}